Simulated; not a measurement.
{"formula": "Tm6PuO12", "space_group": "R-3", "property": "effective masses", "method": {"name": "r²SCAN without spin–orbit coupling or phonons, as the bare bands' conductivity masses, averaged over each edge's carriers at 300 K", "program": "Our DFT code and BoltzTraP2 26.3.1"}, "notes": ["A carrier's mass is the harmonic mean over directions.", "The distance to the next band is the least at one k-point, among the states within 0.1 eV of the edge.", "The masses are averaged over magnetic domains.", "A density-of-states mass is that of one band with both spins which would hold as many carriers.", "Real 4f levels, which are left out, can lie within the gap, and then take the place of a band edge.", "The moments are held in their order, which a real crystal may have lost at 300 K. Another order, even of nearly the same energy, can halve or double a heavy mass.", "In reality an actinide's 5f bands are much changed by spin–orbit coupling and by correlation, which are left out, so the figures for any edge that is made of them are only a rough guide.", "Coordinates of k are in the reciprocal axes of the conventional cell.", "The remaining notes are on the crystal's structure and ground state.", "Tm is calculated as trivalent, with its 4f electrons held in the core, so their moment and levels are left out. Its PAW file is pslibrary's, regenerated with an added f projector that was set by agreement with VASP.", "Tm's empty 4f level may really lie below the conduction band, and narrow the gap.", "A partly filled 5f shell has several states in r²SCAN, and a calculation can end in one that is up to 0.1 eV per atom above the lowest, with another gap and another ranking of the magnetic orders.", "r²SCAN puts the filled 5f levels of plutonium too high and the empty ones too low, so the real gap may be much wider than r²SCAN's, as it was by 1.5 to 2 eV in our tests of three dioxides.", "The ground state's values with spin–orbit coupling are our DFT code's without it, plus the changes that VASP finds in r²SCAN, since our DFT code can't add it with our PAW files that hold 4f electrons in the core.", "r²SCAN can choose the wrong magnetic order, or give one to a crystal that really has none."], "caution": "Some of these results are doubtful; see the notes after them.", "structure": {"cell": {"a": 9.743, "c": 9.193}, "sites": [["Tm", "18f", 0.0371, 0.251, 0.6406], ["Pu", "3a", 0, 0, 0], ["O", "18f", 0.0299, 0.2199, 0.3975], ["O", "18f", 0.036, 0.1976, 0.8857]], "relaxed_in": "r²SCAN", "starting_structure": "a calculated one from the Alexandria database"}, "values": {"electron_mass_mₑ": 32, "electron_masses_by_direction_mₑ": {"in the ab plane": 30, "along c": 34}, "electron_density_of_states_mass_mₑ": 13, "effective_density_of_conduction_states_at_300_K_per_cm3": 1.2e+21, "conduction_bottom_at": "zone-boundary point k = (0.5, 0.5, 0)", "distance_to_the_next_conduction_band_of_its_spin_eV": 0.0, "distance_to_the_conduction_bottom_of_the_other_spin_eV": 0.6, "hole_mass_mₑ": 15, "hole_masses_by_direction_mₑ": {"in the ab plane": 18, "along c": 11}, "hole_density_of_states_mass_mₑ": 9.2, "effective_density_of_valence_states_at_300_K_per_cm3": 7e+20, "valence_top_at": "near k = (0.08, 0.41, 0.6)", "distance_to_the_next_valence_band_of_its_spin_eV": 0.6, "distance_to_the_valence_top_of_the_other_spin_eV": 0.74}, "ground_state": {"method": "r²SCAN", "program": "our DFT code", "energy_above_hull_meV_per_atom": 0, "magnetic_order_without_4f_moments": "ferromagnetic", "kind_of_order_is_decided_in_this_method": false}, "notes_on_the_results": {"notes": ["HSE06 puts the conduction bottom at zone-boundary point k = (0, 1, 0.5), so the electrons' masses may differ from these.", "HSE06 puts the valence top at zone-boundary point k = (0, 1, 0.5), so the holes' masses may differ from these.", "The gap of these bands, 0.97 eV, is well under HSE06's, 2.73, so their edges may be other states than the real ones, or have other shapes.", "The remaining notes are on the crystal's structure and ground state.", "The ground state's moments on plutonium are the spins alone, without the orbital moments that spin–orbit coupling brings. The real moments on plutonium, and their order, may be quite different, or they may vanish.", "The magnetic order is undecided, since the lowest states are too close to rank with confidence.", "A distortion to a lower symmetry strains the crystal by up to 0.6% and shifts atoms by up to 0.04 Å, which is averaged out in the structure that is given."], "on_the_method": {"known_error": "We have no test on magnets or on bands as narrow as its electrons' and holes', whose masses depend strongly on the functional, and whose real carriers often hop as small polarons."}}, "run_times": {"this_property": ["Our DFT code, r²SCAN single point with band energies, 5 runs (19 atoms, 168 k-points, spin-polarised): from 82 s (bands at 320 k-points) to 7.7 min (bands at 213 k-points) on 16 vCPUs, summing to 19 min.", "BoltzTraP2, band interpolation and Boltzmann transport (19 atoms, 3 bands, 295 irreducible k-points): 3 s on 4 vCPUs (Intel Xeon).", "Together these used 5.0 vCPU-hours."]}}